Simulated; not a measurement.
{"formula": "Ba4ZrSe6", "space_group": "R-3c", "property": "spin–orbit splittings at the band edges", "method": {"name": "r²SCAN with spin–orbit coupling", "program": "dft", "known_error": "In our tests on 11 semiconductors with no atom heavier than tellurium, r²SCAN's split-off energies were typically 5% under the measured ones (in Carrier and Wei, arXiv:cond-mat/0403409), while its gaps are usually too narrow, and its spin splittings have had only one test against measurement (Sakano et al., arXiv:1205.3005)."}, "notes": ["The bands, and so the gap, were made self-consistent with spin–orbit coupling, with no atom moved.", "The crystal has an inversion, which with time reversal keeps every level twofold, so no band's spins are split.", "Coordinates of k are in the reciprocal axes of the conventional cell.", "The remaining notes are on the crystal's structure and ground state.", "The gap in r²SCAN+rVV10 is typically 20 to 30% too narrow, by our tests."], "caution": "Some of these results are doubtful; see the notes after them.", "values": {"r²SCAN_gap_without_the_coupling_eV": 1.84, "r²SCAN_gap_with_the_coupling_eV": 1.7, "valence_top_at": "Γ", "conduction_bottom_at": "zone-boundary point k = (0, 0.5, 1)", "valence_spin_splitting_meV": 0, "valence_spin_splitting_coefficient_α_eV_Å": 0, "conduction_spin_splitting_meV": 0, "conduction_spin_splitting_coefficient_α_eV_Å": 0}, "structure": {"cell": {"a": 12.453, "c": 15.517}, "sites": [["Ba", "6a", 0, 0, 0.25], ["Ba", "18e", 0.3748, 0, 0.25], ["Zr", "6b", 0, 0, 0], ["Se", "36f", 0.0282, 0.1907, 0.3985]], "relaxed_in": "r²SCAN+rVV10", "starting_structure": "a guess, made by putting other elements into another crystal's structure, and relaxing or resizing it with learned potentials"}, "ground_state": {"method": "r²SCAN+rVV10", "program": "dft", "energy_above_hull_meV_per_atom": 0, "magnetic_order": "none"}, "notes_on_the_results": {"notes": ["Without the coupling, the valence edge at Γ has three levels within 167 meV. With it, the second pair of levels there lies 112 meV lower than the first, and the third 454 meV lower. The closest fit to one threefold level has a split-off energy of 372 meV. That doesn't count as a value, since without the coupling another level lies only 240 meV beyond them, and may be among those pairs.", "Without the coupling, the conduction edge isn't a threefold level that lies clear of the other bands, so it gets no split-off energy."]}, "run_times": {"this_property": ["r²SCAN single point, 2 runs (22 atoms): 16 s (3×3×3 k-mesh) and 25 s (54 k-points) on 4 vCPUs (AMD EPYC).", "r²SCAN single point with band energies, 2 runs (22 atoms, 3×3×3 k-mesh): 13 s (bands at 20 k-points) and 18 s (bands at 28 k-points) on 16 vCPUs (AMD EPYC).", "r²SCAN+SOC single point with band energies (22 atoms, 3×3×3 k-mesh, with a search for the band edges over many further k-points): 30 s on 16 vCPUs (AMD EPYC).", "Together these used 19 vCPU-minutes."]}}